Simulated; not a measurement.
{"formula": "Y2CoRuGa", "space_group": "Imm2", "property": "magnetic ordering temperature, exchange couplings and magnons", "method": {"name": "r²SCAN linear response, with a classical Monte Carlo", "program": "The DFT code and UppASD 6.0.2"}, "notes": ["The spins are turned slightly, with all the electrons free to relax, and the energy is mapped on E = −Σ J e·e over pairs of unit vectors, so a positive J favours parallel spins.", "The Curie–Weiss temperature is much rougher than an ordering temperature, and can have the wrong sign where couplings compete.", "A coupling's neighbours are the number of such pairs that an atom of its first site has, on average.", "The remaining notes are on the crystal's structure and ground state.", "r²SCAN puts the magnetic metals Cr, Fe and Co too low in energy beside many of their compounds, so one that has been made can seem unstable, most of all where that element is among its competing phases.", "r²SCAN can give a metal moments that are too large, or that the real one lacks, and can choose the wrong order."], "caution": "Some of these results are doubtful; see the notes after them.", "structure": {"cell": {"a": 4.235, "b": 8.664, "c": 5.304}, "sites": [["Y", "4d", 0, 0.3027, 0], ["Co", "2a", 0, 0, 0.2533], ["Ru", "2a", 0, 0, 0.7138], ["Ga", "2b", 0, 0.5, 0.5002]], "relaxed_in": "r²SCAN", "starting_structure": "a calculated one from the Open Quantum Materials Database"}, "values": {"curie_temperature_K": 308, "mean_field_temperature_K": 394, "curie_weiss_temperature_K": 394, "model_keeps_the_order": true, "magnon_bandwidth_meV": 211, "mean_spins_with_what_they_induce_μB": {"Co": 1.53}, "chief_couplings": [{"pair": "Co–Co", "distance_Å": 4.24, "neighbours": 2, "J_meV": 1.4}, {"pair": "Co–Co", "distance_Å": 5.3, "neighbours": 2, "J_meV": 18.5}, {"pair": "Co–Co", "distance_Å": 5.5, "neighbours": 8, "J_meV": 3.6}, {"pair": "Co–Co", "distance_Å": 6.79, "neighbours": 4, "J_meV": 8.9}, {"pair": "Co–Co", "distance_Å": 8.47, "neighbours": 2, "J_meV": 4.6}, {"pair": "Co–Co", "distance_Å": 9.99, "neighbours": 4, "J_meV": -1.8}, {"pair": "Co–Co", "distance_Å": 12.71, "neighbours": 2, "J_meV": -2.2}]}, "ground_state": {"method": "r²SCAN", "program": "dft", "energy_above_hull_meV_per_atom": 50, "magnetic_order": "ferromagnetic"}, "notes_on_the_results": {"notes": ["In this calculation it is a metal. The moment on Ru (0.39 μB) counts as induced, and not as a spin. Induced moments are by Hirshfeld's partitioning.", "All of one atom's couplings add up to: Co +102 meV. The model fades them out between 12 and 24 Å, and each sum is of the faded ones, though the chief couplings are given whole.", "In the model this order is stable against every small turn, so no spiral, canting or other order lies lower.", "The magnons are from linear spin-wave theory without anisotropy, and the stiffness D of ħω = Dq² is 673 meV Å², the geometric mean of three principal values that run from 460 to 1200. That is an exchange stiffness A of 4.2 pJ/m. But the long waves depend too much on distant couplings for that to be given as a value. The higher magnons would be broadened by the electrons' spin flips.", "The response is on a k-mesh of 864 points, with a smearing of 0.1 eV.", "A metal's distant couplings converge slowly. In our test on 142 metals of up to 16 atoms, by the force theorem, a k-mesh 1.5 times as fine, with the couplings faded out by 36 Å, changed the mean-field temperature by a median 1%. It changed those stiffnesses and magnon speeds that we would give as values by a median 3%, and one in ten by over 14%, and it reversed the order's stability against small turns in 9 of the metals."]}, "run_times": {"this_property": ["r²SCAN single point (5 atoms, 160 k-points, spin-polarised, light settings): 11 s on 4 vCPUs (AMD EPYC).", "r²SCAN single point with exchange couplings (5 atoms, 864 k-points, spin-polarised): 6.7 min on 8 vCPUs (Intel Xeon).", "UppASD, classical Heisenberg Monte Carlo temperature scan with the model's ground state and spin waves (1 spin and 305 couplings per cell, supercells of some thousands of spins): 5.5 min on 2 vCPUs (AMD EPYC).", "Together these used 65 vCPU-minutes."]}}